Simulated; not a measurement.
{"formula": "In7AlP8", "space_group": "F-43m", "property": "lattice thermal conductivity", "of": {"temperature_K": 600}, "method": {"name": "the phonons' Boltzmann equation with three-phonon, four-phonon and isotope scattering, and wave-like tunnelling between branches, on forces from r²SCAN+rVV10", "program": "The DFT code, phono3py 4.13 and FourPhonon 1.3, with our own scripts for the force constants", "known_error": "In our test of r²SCAN near 300 K on 44 crystals that are bonded in three dimensions, it lay typically 13% above single crystals' measured values and 50% above polycrystals', and one in ten was off by a factor of 2."}, "notes": ["The conductivity is the ordered model's. Scattering by disorder is left out, so the disordered alloy's may be several times lower, above all where it mixes unlike masses.", "The conductivity is a mean over directions, for the perfect lattice as it is at 0 K, whether or not that survives to this temperature.", "The force constants were fitted to the forces in 54 randomly displaced supercells, with Born charges found by perturbation theory with r²SCAN.", "The strongest bonds set the cubic forces' share, which says little of a loosely held atom.", "The carriers' medians are weighted by the heat that each mode carries, and that of the free path needn't be the product of the other two. These medians follow whichever modes still carry the heat, so more scattering can raise them.", "Branches are counted from the lowest at each wavevector.", "The phonons' mesh has 343 wavevectors, and a listed mode's share of the heat is that of all its equivalent wavevectors together. The modes nearest Γ also stand for the longer waves that the mesh misses, so their shares, and those of the lowest frequencies, depend on the mesh. The four-phonon rates are sampled at random, so the lifetime and share of a mode that is scattered mostly that way can be far off.", "Tunnelling between branches is in the conductivity, and is left out of the shares of the heat and of the medians. Tunnelling isn't calculated again for any figure in grains, with one isotope or without four-phonon scattering.", "The grains' walls are taken to scatter every phonon.", "This cell is nearly made up of copies of a smaller one, whose branches it folds together, so tunnelling's share isn't settled. In our test, on structures that a learned potential relaxed and with its forces, practically pure MgO, Si and AlN in cells of 16 to 64 atoms got 11 to 25% less conductivity than in their own cells, and up to 22% of it counted as tunnelling, against under 1%.", "Wavevectors q are in the reciprocal axes of the conventional cell.", "The remaining notes are on the crystal's structure and ground state.", "The gap in r²SCAN+rVV10 is typically 20 to 30% too narrow, by our tests."], "values": {"conductivity_W_per_m_K": 14, "isotopically_pure_conductivity_W_per_m_K": 14, "conductivity_in_100_nm_grains_W_per_m_K": 5.4, "lattice_thermal_diffusivity_mm2_per_s": 8.8, "isochoric_heat_capacity_MJ_per_m3_K": 1.62, "heat_carriers": {"median_free_path_nm": 190, "median_speed_km_per_s": 2.3, "median_lifetime_ps": 72, "percent_of_heat_capacity_that_carries_half_the_heat": 1.0}, "frequency_below_which_heat_is_carried_cm-1": {"50%": 42, "90%": 78}, "percent_of_heat_by_frequency_cm-1": {"0 to 20": 12, "20 to 30": 8, "30 to 40": 27, "40 to 50": 11, "50 to 60": 14, "60 to 70": 12, "70 to 80": 6, "80 to 90": 4, "over 90": 5}, "percent_of_heat_by_branch": {"1": 25, "2": 26, "3": 20, "4": 3, "5": 4, "6": 1, "7 to 48": 22}, "modes_that_carry_the_most_heat": [{"branch": 3, "at": "q = (1/7, 1/7, 1/7)", "equivalent_wavevectors": 8, "frequency_cm-1": 39, "speed_km_per_s": 5.3, "lifetime_ps": 120, "percent_of_heat": 10.6}, {"branch": 1, "at": "q = (1/7, 1/7, 1/7)", "equivalent_wavevectors": 8, "frequency_cm-1": 18, "speed_km_per_s": 2.3, "lifetime_ps": 350, "percent_of_heat": 6.1}, {"branch": 2, "at": "q = (1/7, 1/7, 1/7)", "equivalent_wavevectors": 8, "frequency_cm-1": 18, "speed_km_per_s": 2.3, "lifetime_ps": 350, "percent_of_heat": 6.1}, {"branch": 8, "at": "q = (3/7, 1/7, 1/7)", "equivalent_wavevectors": 24, "frequency_cm-1": 67, "speed_km_per_s": 4.3, "lifetime_ps": 45, "percent_of_heat": 5.6}, {"branch": 3, "at": "q = (2/7, 0, 0)", "equivalent_wavevectors": 6, "frequency_cm-1": 39, "speed_km_per_s": 4.7, "lifetime_ps": 120, "percent_of_heat": 5.5}, {"branch": 1, "at": "q = (3/7, 1/7, 1/7)", "equivalent_wavevectors": 24, "frequency_cm-1": 36, "speed_km_per_s": 2.6, "lifetime_ps": 72, "percent_of_heat": 3.4}, {"branch": 2, "at": "q = (3/7, 1/7, 1/7)", "equivalent_wavevectors": 24, "frequency_cm-1": 36, "speed_km_per_s": 2.3, "lifetime_ps": 95, "percent_of_heat": 3.3}, {"branch": 2, "at": "q = (3/7, 3/7, 1/7)", "equivalent_wavevectors": 24, "frequency_cm-1": 48, "speed_km_per_s": 2.7, "lifetime_ps": 73, "percent_of_heat": 3.2}], "heat_capacity_weighted_anharmonic_linewidth_percent_of_frequency": 1.1, "cubic_forces_at_classical_thermal_displacements_percent_of_harmonic": 25, "four_phonon_percent_of_heat_carrying_phonons_scattering": 29, "tunnelling_percent_of_conductivity": null}, "structure": {"cell": {"a": 11.663}, "sites": [["In", "4a", 0, 0, 0], ["In", "24g", 0.0006, 0.25, 0.25], ["Al", "4b", 0.5, 0.5, 0.5], ["P", "16e", 0.3806, 0.3806, 0.3806], ["P", "16e", 0.875, 0.875, 0.875]], "relaxed_in": "r²SCAN+rVV10", "starting_structure": "an ordered model of a disordered alloy, made by putting other elements into a structure from the Materials Project or the Crystallography Open Database and relaxing it with the learned potential PET-OMat"}, "ground_state": {"method": "r²SCAN+rVV10", "program": "dft", "energy_above_hull_meV_per_atom": 9, "magnetic_order": "none"}, "notes_on_the_results": {"notes": ["The conductivity would be 49% higher without four-phonon scattering, and unchanged in the relaxation-time approximation.", "Our own correction for the longest sound waves, which phono3py's mesh samples poorly, gives 16% of the conductivity.", "A separate calculation of its harmonic spectrum, by frozen waves, found no imaginary mode at its own wavevectors."]}, "run_times": {"this_property": ["Drawing of randomly displaced supercells: 1 s on 4 vCPUs (Intel Xeon).", "r²SCAN+rVV10 single point, 58 runs: from 6 s (48 atoms, 4 k-points) to 64 s (64 atoms, 2×2×2 k-mesh) on 16 vCPUs, summing to 14 min.", "r²SCAN DFPT permittivity and Born charges with their ground state (16 atoms, 4×4×4 k-mesh, 4×4×4 k-mesh for the density and further k-points of its own for the field's response): 43 s on 16 vCPUs (AMD EPYC).", "phono3py and FourPhonon, phonon Boltzmann transport with three-phonon scattering and randomly sampled four-phonon processes, after a fit of force constants to given forces (16 atoms, 343 three-phonon q-points): 52 s on 16 vCPUs (AMD EPYC).", "Together these used 4.2 vCPU-hours."]}}